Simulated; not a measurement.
{"material": "amorphous SiO₂/largely crystalline HfO₂ with an oxide layer of 50% Mg and 50% W", "family": "dipole layers between amorphous silica and largely crystalline hafnia", "design": {"dopant": "Mg", "codopant": "W", "share": 50}, "added_cations_1e14_per_cm2": {"Mg": 3.63, "W": 3.63}, "method": "Learned potentials made this structure. NEP89 quenched the two films, and PET-MAD relaxed them, and then, with every mass set to 25 u, melted the middle of the stack at 5000 K, held it at 3200 K for 4.5 ps, cooled it to 1400 K in 9 ps and then to 100 K, and relaxed it. r²SCAN at 500 eV (PAW, Γ point, dipole correction) then relaxed it for up to 12 steps, towards 0.12 eV/Å. Atoms tagged 0 stayed where the potentials put them, and those tagged 2 moved as one body. The undoped stacks' and crystalline oxides' values were calculated beforehand in the DFT code, with the same PAW files. A threshold shift is the vacuum step of a blank, which is the same stack with a layer of HfO₂, less this stack's.", "check_against_measurements": "This method missed its check: for six elements, differences between mean shifts were 0.32 V off, where 0.25 was allowed and predicting no change gives 0.44. That supports a large change's direction, and not its size. The other quantities are unchecked. No measured shift was compared for W.", "limits": "There is no silicon channel, gate metal or fixed charge, and the layer was put at the interface by hand. The potentials have no explicit long-range electrostatics. PET-MAD's energies favour large dipoles more than r²SCAN's do, so it probably exaggerates differences between layers. The slab's free faces can set its gap. The melt's height is fixed by an assumed volume for each oxide, which the added thickness mostly repeats.", "note": "This is one small glass. Its step scatters from glass to glass by 0.6 to 1.2 V, depending on the layer, so only the mean of many is a prediction. A state's shares are as the DFT code divides it among the atoms, and another division would give other shares.", "zero_of_the_shifts": "The blank only adds HfO₂ to HfO₂, which should shift nothing, yet its vacuum step lies 0.26 ± 0.05 V from that of the stack with no layer, for an unknown cause. So the zero of these shifts is unsure by about that much, and those from the blank were mostly more negative than the measured ones. This layer's mean shift is negative from the blank and positive from the stack with no layer, so the calculation doesn't show which way it moves a threshold.", "threshold_shift_of_all_cells_V": {"mean": -0.218, "standard_error": 0.084, "cells": 128, "mean_from_the_stack_with_no_layer": 0.047}, "r2SCAN": {"vacuum_step_hafnia_less_silica_eV": -1.55, "slab_gap_eV": 2.818, "highest_filled_state_shares": {"O": 0.95, "Si": 0.04, "Hf": 0.0, "W": 0.0, "Mg": 0.01}, "lowest_empty_state_shares": {"O": 0.36, "Si": 0.0, "Hf": 0.04, "W": 0.58, "Mg": 0.01}, "threshold_shift_V": -0.035, "largest_force_left_eV_per_angstrom": 1.865, "dopants": {"Mg": {"effective_coordination_number": 3.93, "oxygen_bond_angstrom": 2.029, "share_of_its_oxygens_on_Si": 0.18, "share_of_its_oxygens_on_Hf": 0.41}, "W": {"effective_coordination_number": 4.16, "oxygen_bond_angstrom": 1.81, "share_of_its_oxygens_on_Si": 0.11, "share_of_its_oxygens_on_Hf": 0.5}}, "Si_O_Si_bridges": 46, "oxygens_on_one_Si": 4, "O_O_bonds": 0}, "structure_from_the_learned_potentials": {"cell_angstrom": [10.5, 10.5, 29.0], "elements": "O O Si O O O O Si O O O Si O O O Si O Si Si O O O O O O O Si O Si Si O O O Si O O Si O Si O Si O O O O Si O O Si O Si O O O O Si O O Si O O Si Si O O Si Si O Si Si O O O Hf O Hf O Hf Hf Hf Hf Hf O O O O O Hf O O O O O O O Hf O Hf O Hf O Hf O O Hf O Hf O Hf O O O Hf O O O O Hf O O O O O Hf O Hf Hf O O O Hf O Hf O O O O Hf O Hf O O O O O W O O O O O O Mg W O O O O Mg O O O O O Mg W W Mg", "tags": "011101100111100111110100110110010101000001100110000011000111101100001101111222121222221211121211222122211122121111222122121211211211111122222121111111111111111111111111", "positions_angstrom": [[8.967, 6.445, 8.057], [8.263, 0.237, 10.185], [0.621, 2.786, 13.24], [4.967, 6.592, 9.766], [9.405, 0.626, 7.943], [10.238, 6.906, 12.106], [9.279, 4.97, 10.186], [9.169, 3.607, 6.188], [5.308, 5.463, 5.229], [7.447, 0.966, 12.63], [7.842, 7.711, 12.862], [7.027, 6.325, 13.009], [3.527, 7.838, 11.552], [7.286, 8.563, 7.821], [1.901, 3.538, 7.47], [0.427, 10.469, 11.746], [8.518, 2.767, 11.113], [2.041, 4.374, 8.821], [9.586, 10.362, 9.308], [2.821, 9.463, 9.556], [4.008, 9.13, 7.31], [3.652, 4.643, 8.895], [6.119, 5.39, 7.662], [0.86, 5.498, 8.73], [4.407, 10.424, 11.33], [9.704, 9.418, 12.005], [3.455, 10.267, 8.305], [7.803, 5.065, 12.351], [3.17, 9.362, 11.137], [6.698, 5.622, 6.11], [3.082, 10.198, 5.148], [7.292, 1.65, 19.505], [2.336, 0.606, 7.481], [9.06, 7.91, 11.762], [7.866, 4.524, 5.763], [1.89, 9.822, 12.011], [9.377, 0.523, 6.316], [7.292, 7.122, 5.754], [1.704, 3.716, 5.867], [3.676, 7.601, 5.014], [1.979, 0.696, 5.886], [0.364, 0.34, 10.157], [5.555, 6.42, 12.373], [3.804, 6.419, 7.194], [4.608, 0.813, 8.828], [2.842, 3.624, 11.406], [6.229, 1.791, 10.514], [8.884, 2.026, 5.864], [8.414, 7.812, 8.731], [9.402, 3.874, 7.773], [4.685, 5.792, 8.385], [0.396, 0.261, 5.739], [1.728, 3.625, 10.216], [2.152, 3.168, 12.782], [2.661, 4.949, 5.304], [9.754, 5.168, 8.678], [0.123, 4.007, 5.506], [10.215, 3.988, 12.574], [7.669, 1.431, 11.072], [3.485, 5.126, 11.57], [8.175, 7.658, 10.352], [7.172, 8.71, 6.187], [8.978, 4.248, 11.582], [3.885, 2.484, 10.96], [8.358, 9.813, 5.818], [4.127, 9.036, 5.693], [3.829, 6.07, 5.611], [2.122, 2.226, 5.311], [4.366, 6.47, 11.295], [4.741, 1.244, 10.41], [5.762, 9.239, 5.521], [9.701, 8.824, 8.832], [7.381, 4.435, 20.308], [5.36, 0.211, 16.644], [0.353, 9.68, 20.293], [3.87, 9.406, 22.451], [0.369, 5.525, 23.931], [2.118, 1.57, 23.554], [2.121, 0.477, 19.822], [7.366, 4.162, 22.461], [5.671, 5.682, 19.816], [2.119, 6.822, 23.559], [9.109, 5.572, 21.979], [7.371, 7.97, 23.986], [9.106, 0.322, 21.968], [0.368, 7.968, 23.982], [1.96, 5.716, 14.714], [0.368, 4.159, 22.456], [9.021, 9.553, 18.425], [2.006, 9.43, 18.324], [3.935, 4.436, 20.381], [5.621, 8.292, 22.17], [0.293, 1.669, 20.072], [2.117, 5.571, 21.976], [0.432, 6.85, 19.687], [0.219, 8.483, 18.594], [7.366, 2.717, 23.984], [7.368, 9.408, 22.451], [9.115, 3.046, 22.167], [9.054, 5.634, 19.87], [9.118, 8.292, 22.167], [0.367, 9.407, 22.453], [7.363, 0.275, 23.925], [0.382, 4.408, 20.33], [7.319, 8.261, 18.657], [8.842, 6.818, 17.962], [9.114, 1.572, 23.553], [5.617, 3.046, 22.17], [3.82, 3.077, 18.786], [5.62, 5.574, 21.978], [6.764, 1.817, 16.527], [7.286, 9.69, 20.319], [0.445, 3.186, 18.639], [5.848, 9.644, 18.23], [3.87, 0.272, 23.924], [2.12, 3.043, 22.164], [0.369, 2.715, 23.977], [9.078, 0.59, 19.773], [5.616, 0.323, 21.966], [3.869, 7.967, 23.982], [3.843, 1.748, 20.297], [2.119, 8.292, 22.167], [9.134, 4.199, 18.482], [5.62, 6.821, 23.564], [7.404, 4.819, 16.661], [7.494, 3.077, 18.051], [5.616, 1.568, 23.554], [1.355, 0.262, 15.786], [3.81, 6.922, 19.881], [0.36, 0.275, 23.924], [5.492, 0.45, 19.887], [0.437, 2.759, 14.791], [2.22, 5.837, 19.974], [4.706, 1.381, 18.029], [0.744, 4.398, 16.78], [9.484, 1.831, 17.843], [7.365, 5.525, 23.941], [9.117, 6.823, 23.563], [3.865, 2.715, 23.984], [3.868, 4.159, 22.458], [2.115, 0.32, 21.971], [2.092, 1.925, 18.328], [3.868, 5.525, 23.933], [5.751, 6.997, 18.27], [1.894, 8.383, 14.453], [8.085, 6.493, 16.15], [7.381, 8.122, 16.38], [8.686, 0.884, 15.02], [2.589, 6.834, 17.21], [0.414, 8.317, 16.611], [6.636, 3.122, 14.265], [3.864, 4.289, 16.246], [10.269, 1.461, 15.967], [2.286, 5.228, 16.366], [0.228, 1.316, 12.596], [3.808, 9.358, 16.449], [3.887, 9.702, 20.215], [2.327, 4.473, 18.515], [3.989, 8.2, 18.368], [9.491, 6.518, 15.129], [7.462, 6.939, 20.157], [5.753, 0.276, 14.654], [5.645, 3.992, 18.467], [6.779, 6.071, 14.628], [0.634, 6.831, 13.774], [7.14, 1.419, 14.379], [1.948, 9.143, 16.026], [5.793, 4.463, 15.472]]}, "structure_after_r2SCAN": {"cell_angstrom": [10.5, 10.5, 29.0], "elements": "O O Si O O O O Si O O O Si O O O Si O Si Si O O O O O O O Si O Si Si O O O Si O O Si O Si O Si O O O O Si O O Si O Si O O O O Si O O Si O O Si Si O O Si Si O Si Si O O O Hf O Hf O Hf Hf Hf Hf Hf O O O O O Hf O O O O O O O Hf O Hf O Hf O Hf O O Hf O Hf O Hf O O O Hf O O O O Hf O O O O O Hf O Hf Hf O O O Hf O Hf O O O O Hf O Hf O O O O O W O O O O O O Mg W O O O O Mg O O O O O Mg W W Mg", "tags": "011101100111100111110100110110010101000001100110000011000111101100001101111222121222221211121211222122211122121111222122121211211211111122222121111111111111111111111111", "positions_angstrom": [[8.967, 6.445, 8.057], [8.31, 0.094, 10.224], [0.838, 2.594, 13.166], [4.978, 6.6, 9.746], [9.405, 0.626, 7.943], [10.203, 6.661, 12.053], [9.299, 4.809, 10.179], [9.169, 3.607, 6.188], [5.308, 5.463, 5.229], [7.386, 0.758, 12.684], [7.866, 7.416, 12.917], [7.036, 6.023, 13.015], [3.705, 7.869, 11.598], [7.286, 8.563, 7.821], [1.901, 3.538, 7.47], [0.441, 10.287, 11.762], [8.626, 2.566, 11.212], [2.04, 4.384, 8.802], [9.608, 10.32, 9.289], [2.875, 9.442, 9.572], [4.008, 9.13, 7.31], [3.648, 4.649, 8.89], [6.119, 5.39, 7.662], [0.86, 5.498, 8.73], [4.372, 10.508, 11.366], [9.738, 9.217, 12.054], [3.455, 10.267, 8.305], [7.884, 4.793, 12.389], [3.228, 9.351, 11.153], [6.698, 5.622, 6.11], [3.082, 10.198, 5.148], [7.066, 0.842, 19.49], [2.336, 0.606, 7.481], [9.052, 7.717, 11.784], [7.866, 4.524, 5.763], [1.913, 9.673, 12.029], [9.377, 0.523, 6.316], [7.292, 7.122, 5.754], [1.704, 3.716, 5.867], [3.676, 7.601, 5.014], [1.979, 0.696, 5.886], [0.384, 0.212, 10.186], [5.626, 6.202, 12.288], [3.804, 6.419, 7.194], [4.608, 0.813, 8.828], [2.932, 3.636, 11.297], [6.332, 1.669, 10.503], [8.884, 2.026, 5.864], [8.414, 7.812, 8.731], [9.402, 3.874, 7.773], [4.685, 5.792, 8.385], [0.396, 0.261, 5.739], [1.761, 3.576, 10.168], [2.319, 3.012, 12.638], [2.661, 4.949, 5.304], [9.754, 5.168, 8.678], [0.123, 4.007, 5.506], [10.361, 3.809, 12.588], [7.722, 1.265, 11.149], [3.43, 5.178, 11.527], [8.19, 7.602, 10.353], [7.172, 8.71, 6.187], [9.096, 4.066, 11.591], [4.074, 2.618, 10.829], [8.358, 9.813, 5.818], [4.127, 9.036, 5.693], [3.829, 6.07, 5.611], [2.122, 2.226, 5.311], [4.416, 6.453, 11.282], [4.799, 1.256, 10.389], [5.762, 9.239, 5.521], [9.713, 8.792, 8.785], [7.125, 3.604, 20.233], [5.236, -0.55, 16.542], [0.199, 8.812, 20.201], [3.67, 8.58, 22.407], [0.169, 4.698, 23.887], [1.918, 0.743, 23.51], [1.943, -0.403, 19.794], [7.166, 3.336, 22.417], [5.414, 4.887, 19.772], [1.919, 5.995, 23.515], [8.909, 4.746, 21.936], [7.171, 7.143, 23.942], [8.906, -0.505, 21.924], [0.168, 7.141, 23.938], [1.497, 5.213, 14.988], [0.168, 3.332, 22.412], [8.894, 8.666, 18.411], [1.92, 8.585, 18.282], [3.713, 3.603, 20.324], [5.421, 7.465, 22.126], [0.102, 0.797, 20.176], [1.917, 4.745, 21.932], [0.173, 6.078, 19.772], [0.114, 7.589, 18.493], [7.166, 1.89, 23.94], [7.168, 8.582, 22.407], [8.915, 2.219, 22.124], [8.859, 4.872, 19.842], [8.917, 7.465, 22.123], [0.167, 8.58, 22.409], [7.163, -0.552, 23.882], [0.175, 3.607, 20.33], [7.135, 7.488, 18.632], [8.749, 6.046, 17.928], [8.914, 0.745, 23.51], [5.416, 2.219, 22.126], [3.601, 2.228, 18.75], [5.42, 4.747, 21.934], [6.598, 1.156, 16.546], [7.098, 8.874, 20.262], [0.204, 2.264, 18.779], [5.677, 8.888, 18.153], [3.67, -0.554, 23.88], [1.92, 2.216, 22.121], [0.168, 1.889, 23.933], [8.902, -0.261, 19.695], [5.415, -0.504, 21.922], [3.669, 7.14, 23.938], [3.684, 0.917, 20.255], [1.918, 7.466, 22.123], [8.926, 3.391, 18.525], [5.42, 5.994, 23.52], [7.197, 4.152, 16.644], [7.265, 2.358, 18.131], [5.416, 0.741, 23.51], [1.087, -0.184, 15.696], [3.563, 6.074, 19.884], [0.16, -0.552, 23.88], [5.328, -0.32, 19.834], [0.941, 2.539, 14.728], [1.968, 4.975, 19.868], [4.522, 0.588, 17.953], [0.314, 3.298, 16.866], [9.264, 0.975, 17.96], [7.165, 4.699, 23.898], [8.917, 5.996, 23.519], [3.665, 1.888, 23.94], [3.668, 3.332, 22.414], [1.915, -0.507, 21.927], [1.867, 1.022, 18.347], [3.668, 4.698, 23.889], [5.481, 6.264, 18.263], [1.687, 7.914, 14.307], [7.93, 5.803, 16.122], [7.228, 7.43, 16.419], [8.655, 1.254, 15.025], [1.763, 5.777, 17.588], [0.282, 7.762, 16.448], [6.104, 2.626, 14.362], [3.506, 3.709, 16.275], [10.386, 1.401, 15.842], [1.78, 4.311, 16.436], [0.276, 1.142, 12.627], [3.575, 8.807, 16.229], [3.733, 8.862, 20.186], [2.042, 3.484, 18.503], [3.792, 7.526, 18.58], [9.333, 5.844, 15.09], [7.239, 6.115, 20.098], [5.956, -0.327, 14.659], [5.383, 3.251, 18.357], [6.658, 5.576, 14.586], [0.428, 6.318, 13.777], [7.023, 1.13, 14.477], [1.703, 8.702, 15.863], [5.443, 3.978, 15.624]]}, "run_times": ["melt and quench of 2 cells with the learned potential PET-MAD, 64 runs (168 atoms): 2,163 to 6,279 s each on 4 vCPUs (AMD EPYC, Intel Xeon).", "r²SCAN relaxation, 128 runs (168 atoms): 108 to 1,215 s each on 16 vCPUs (AMD EPYC, Intel Xeon).", "HSE06 single point, 4 runs (168 atoms): 489 to 774 s each on 16 vCPUs (AMD EPYC)."]}